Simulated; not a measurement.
{"reaction": "Zr(CH2tBu)Cl3 → ZrCl3 + CH2tBu", "what": "Loss of CH2tBu from trichloro(neopentyl)zirconium as a radical, in the gas", "ligands": {"CH2tBu": "neopentyl"}, "about": "Each species is calculated as one uncharged molecule in vacuum, in its lowest form found, whatever its form in a real solid, liquid or vapour. Molecules are chosen to fill series, and some have never been made.", "series": ["Loss of CH2tBu from M(CH2tBu)Cl3 as a radical, in the gas", "Loss of X from ZrCl3X as a radical, in the gas"], "method": {"program": "Our DFT code, in Gaussian basis sets, with all electrons and scalar relativity (X2C).", "structures": "Shapes, conformers and spins were searched with the learned potential OrbMol-v2. The lowest few of each spin were then relaxed in PBE0-D3(BJ), which also gave the harmonic vibrations. That used x2c-TZVPPall on C and H, and the energies' basis on other atoms.", "energies": "Single points on those structures, each with a search for lower electronic states, in x2c-TZVPPall (quadruple zeta from K on) with added diffuse functions, and with no counterpoise correction. Open shells are unrestricted, and so is a singlet where that lowers it. Each species has the spin that is lowest in ωB97M-V, which is the main method. ωB97M(2) is a double hybrid. Its second-order term can fail badly for a partly filled d shell, above all in the first row.", "CCSD(T)": "On restricted Hartree–Fock orbitals, in x2c-TZVPPall, plus MP2's change on going to x2c-QZVPPall with added diffuse functions. Hf to Hg instead have cc-pwCVTZ-PP and cc-pwCVQZ-PP, with core potentials. The valence is correlated, with any shells just under it, and the rest is frozen. It isn't extrapolated to a complete basis.", "ωB97M-V in PySCF": "A repeat in a second code, PySCF, on the same structures, in def2-TZVPPD, which has core potentials beyond Kr and otherwise no relativity.", "thermal_terms": "An ideal gas at 1 bar, of rigid rotors with PBE0-D3(BJ)'s unscaled harmonic vibrations. The entropy of modes under about 100 cm⁻¹ is damped by Grimme's formula. Only one conformer counts, so entropies and free energies of floppy molecules are rough. All the methods share these terms, and the spin–orbit shift.", "charges_and_bond_orders": "Intrinsic charges and spin populations come from our DFT code's own form of intrinsic atomic orbitals, and bond orders are Wiberg–Mayer indices in similar orbitals.", "spin_orbit_coupling": "Its shift is that of self-consistent two-component PBE0, in a triple-zeta basis with spin–orbit core potentials on heavy atoms. A light degenerate radical has its first-order lowering instead, and a free F, Cl or Br atom has its hydride's shift plus that lowering (an atom's from our DFT code's built-in PBE atom)."}, "check_against_measurements": "This reaction counts as unchecked, as the check had too few cases like it. On 30 measured transition metals' bond enthalpies (nearly all to F, Cl or methyl, and none of them to Zr or Hf), ωB97M-V is off by a mean of 18 kJ/mol (4.8%), and passes the marks that were set beforehand.", "check_of_the_search": "Of 139 random reactions that were searched again, with 2.5 times the effort and other random starts, 0 of 263 species and 2 of 32 saddles came out over 4 kJ/mol lower. The largest fall in a barrier was 41 kJ/mol (13%). The reaction enthalpies moved by a mean of 0.1 kJ/mol (0.04%). That leaves out 1 whose repeat hadn't ended.", "products_less_reactants": {"enthalpy_at_298_K_kJ_per_mol": {"ωB97M-V": 281.6, "PBE0-D3(BJ)": 275.7, "r²SCAN-D4": 264.8, "ωB97M(2)": 283.5, "CCSD(T)": 284.1, "ωB97M-V in PySCF": 282.1}, "agreement": "The 6 values agree on its sign. They span 19 kJ/mol, or 7% of ωB97M-V's.", "its_parts_kJ_per_mol": {"ωB97M-V electronic energy": 289.7, "spin–orbit shift": -0.1, "PBE0-D3(BJ) zero-point energy": -9.2, "heating to 298 K": 1.2}, "PBE0-D3(BJ)_entropy_at_298_K_J_per_mol_K": 186, "ωB97M-V_Gibbs_energy_at_1_bar_kJ_per_mol": {"298 K": 226, "500 K": 187, "700 K": 147}, "D3(BJ)_dispersion's_part_of_PBE0's_value_kJ_per_mol": 21.3}, "the_broken_bond_in_PBE0-D3(BJ)": {"ligand": "CH2tBu", "distances_Å": {"Zr–C": 2.176}, "bond_order": 0.92, "relaxed_force_constant_N_per_m": 189, "ligand's_intrinsic_charge_e": -0.27, "ligand's_Bader_charge_e": -0.43, "electronic_energy_to_part_the_unrelaxed_fragments_kJ_per_mol": 334, "their_relaxation_afterwards_kJ_per_mol": {"the rest": -16, "the ligand": -34}}, "ceilings_on_the_rate": {"method": "A rough ceiling, as no path was searched: the equilibrium constant, times the rate at which the two products would rejoin if every collision of hard spheres 5 Å across did so, and at most kT/h. A barrier to rejoining, a change of spin or the need to line up makes the real rate lower, perhaps by powers of ten. It's the forward rate alone, in the high-pressure limit, so a small molecule at a reactor's pressure can be far slower, and a surface far faster. The rates aren't checked against measurements, and an error of 10 kJ/mol changes one 8-fold at 300 °C. The methods share their entropies, whose error can be tenfold too, and isn't in the spread.", "200 °C": {"log10_of_the_rate_per_s": {"ωB97M-V": -11.5, "PBE0-D3(BJ)": -10.8, "r²SCAN-D4": -9.6, "ωB97M(2)": -11.7, "CCSD(T)": -11.7}, "spread_across_methods_in_powers_of_ten": 2.1, "in_ωB97M-V": {"set_by": "the products' parting", "ΔH_kJ_per_mol": 280, "log10_of_the_prefactor_of_exp(−ΔH/RT)_per_s": 19.5}}, "300 °C": {"log10_of_the_rate_per_s": {"ωB97M-V": -6.0, "PBE0-D3(BJ)": -5.5, "r²SCAN-D4": -4.5, "ωB97M(2)": -6.2, "CCSD(T)": -6.2}, "spread_across_methods_in_powers_of_ten": 1.8, "in_ωB97M-V": {"set_by": "the products' parting", "ΔH_kJ_per_mol": 279, "log10_of_the_prefactor_of_exp(−ΔH/RT)_per_s": 19.4}}, "400 °C": {"log10_of_the_rate_per_s": {"ωB97M-V": -2.2, "PBE0-D3(BJ)": -1.7, "r²SCAN-D4": -0.9, "ωB97M(2)": -2.3, "CCSD(T)": -2.4}, "spread_across_methods_in_powers_of_ten": 1.5, "in_ωB97M-V": {"set_by": "the products' parting", "ΔH_kJ_per_mol": 278, "log10_of_the_prefactor_of_exp(−ΔH/RT)_per_s": 19.4}}}, "species": [{"species": "Zr(CH2tBu)Cl3", "name": "trichloro(neopentyl)zirconium", "formula": "C5H11Cl3Zr", "spin": "singlet", "starts_relaxed": {"by the learned potential": 24, "by DFT, until clearly higher": 1}, "in_PBE0-D3(BJ)": {"bonds_to_the_centre": [{"ligand": "CH2tBu", "count": 1, "distances_Å": {"Zr–C": 2.176}, "bond_order": 0.92, "relaxed_force_constant_N_per_m": 189, "ligand's_intrinsic_charge_e": -0.27}, {"ligand": "Cl", "count": 3, "distances_Å": {"Zr–Cl": 2.334}, "bond_order": 1.02, "relaxed_force_constant_N_per_m": 230, "ligand's_intrinsic_charge_e": -0.35}], "angles_degrees": {"C–Zr–Cl": [104, 106, 110], "Cl–Zr–Cl": [112, 113]}, "centre's_charge_e": {"intrinsic": 1.31, "Bader": 2.31}, "dipole_moment_D": 2.16, "highest_filled_level_eV": -7.82, "orbital_gap_eV": 5.62, "zero_point_energy_kJ_per_mol": 397.1, "entropy_at_298_K_J_per_mol_K": 495, "strongest_harmonic_infrared_bands_[cm⁻¹,km/mol]": [[372, 39], [413, 179], [3034, 33], [3093, 33], [3120, 97]], "atoms_Å": "Zr 0.000 0.000 0.000; C 1.020 0.555 -3.261; C 0.443 -0.854 -3.132; C -0.999 -0.864 -3.629; C 1.271 -1.813 -3.987; C 0.490 -1.310 -1.667; H 0.411 1.290 -2.723; H 1.043 0.870 -4.307; H 2.039 0.606 -2.872; H -1.628 -0.185 -3.050; H -1.429 -1.866 -3.559; H -1.045 -0.552 -4.675; H 2.318 -1.814 -3.673; H 1.236 -1.523 -5.041; H 0.893 -2.834 -3.904; H -0.081 -2.238 -1.525; H 1.531 -1.554 -1.381; Cl -1.902 1.247 -0.521; Cl -0.381 -1.469 1.771; Cl 1.889 1.324 0.360"}}, {"species": "ZrCl3", "name": "zirconium trichloride", "formula": "Cl3Zr", "spin": "doublet", "⟨S²⟩_in_ωB97M-V": 0.751, "starts_relaxed": {"by the learned potential": 16, "by DFT, until clearly higher": 5}, "in_PBE0-D3(BJ)": {"bonds_to_the_centre": [{"ligand": "Cl", "count": 3, "distances_Å": {"Zr–Cl": 2.327}, "bond_order": 1.03, "relaxed_force_constant_N_per_m": 235, "ligand's_intrinsic_charge_e": -0.36}], "angles_degrees": {"Cl–Zr–Cl": [120]}, "centre's_charge_e": {"intrinsic": 1.07, "Bader": 1.92}, "centre's_intrinsic_spin_population": 1.05, "dipole_moment_D": 0.0, "highest_filled_level_eV": -6.25, "orbital_gap_eV": 3.61, "zero_point_energy_kJ_per_mol": 8.6, "entropy_at_298_K_J_per_mol_K": 342, "strongest_harmonic_infrared_bands_[cm⁻¹,km/mol]": [[423, 245]], "atoms_Å": "Zr 0.000 0.000 0.000; Cl 0.529 -2.262 0.126; Cl -2.108 0.664 -0.728; Cl 1.581 1.598 0.600"}}, {"species": "CH2tBu", "name": "neopentyl radical", "formula": "C5H11", "smiles": "[CH2]C(C)(C)C", "spin": "doublet", "⟨S²⟩_in_ωB97M-V": 0.753}], "run_times": ["search over shapes, conformers and spins, with the learned potential OrbMol-v2, 3 runs (4 to 20 atoms): 11 to 128 s each on 4 vCPUs (AMD EPYC).", "PBE0-D3(BJ) relaxations and vibrations, in our DFT code (20 atoms): 323 s on 8 vCPUs (AMD EPYC).", "single points in four functionals, with PBE0's charges and bond orders, in our DFT code (20 atoms): 195 s on 8 vCPUs (AMD EPYC).", "PBE0-D3(BJ) relaxations and vibrations, in our DFT code, 2 runs (4 to 16 atoms): 80 to 356 s each on 4 vCPUs (AMD EPYC).", "single points in four functionals, with PBE0's charges and bond orders, in our DFT code, 2 runs (4 to 16 atoms): 59 to 75 s each on 4 vCPUs (AMD EPYC).", "PBE0 single points without and with spin–orbit coupling, in our DFT code (20 atoms): 24 s on 8 vCPUs (AMD EPYC).", "CCSD(T) in a triple-zeta basis, and MP2 in a quadruple-zeta one, in our DFT code (20 atoms): 523 s on 32 vCPUs (AMD EPYC).", "PBE0 single points without and with spin–orbit coupling, in our DFT code, 2 runs (4 to 16 atoms): 27 to 36 s each on 4 vCPUs (AMD EPYC).", "CCSD(T) in a triple-zeta basis, and MP2 in a quadruple-zeta one, in our DFT code (4 atoms): 82 s on 8 vCPUs (AMD EPYC).", "CCSD(T) in a triple-zeta basis, and MP2 in a quadruple-zeta one, in our DFT code (16 atoms): 175 s on 16 vCPUs (AMD EPYC).", "PBE0-D3(BJ) single points of the two unrelaxed fragments, in our DFT code (4 atoms): 11 s on 8 vCPUs (AMD EPYC)."]}